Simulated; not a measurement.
{"step": "Al(CH3CH(CH3)O)I* → Al(CH3CH(CH3)O)* + I*", "face": "Al₃Ti(110)", "about": "Part of a network of reactions for the thermal atomic layer deposition of Al3Ti on itself. The slab was cut from the crystal at rev-vdW-DF2's lattice (a = 3.833, c = 8.610 Å), and is 8.1 Å thick, with its lowest 57% of atoms held and Al outermost. In rev-vdW-DF2 it had the lowest surface energy of 23 endings of 9 low-index faces that aren't polar, each in its smallest cell, at chemical potentials midway between those of the film's equilibria with its two neighbouring solids. In rev-vdW-DF2's tests of this slab with Cl, CO and an adatom, a finer k-mesh than the energies' moved an energy of adsorption by up to 0.03 eV (1.9%), a wider cell (where the site was the same) by 0.007 eV (0.5%), and more held layers by 0.07 eV (4.5%), where the percentages are of those energies' mean size.", "method": "Plane-wave PAW DFT in our DFT code. rev-vdW-DF2 made the structures and vibrations, from starts that learned potentials proposed, and r²SCAN+rVV10, optB88-vdW and RPBE are single points on those structures. optB88-vdW is close kin to rev-vdW-DF2, so their agreement shows little, and RPBE has no dispersion, so it binds large fragments too weakly. A star marks what is adsorbed. Each fragment is alone in its cell on a clean face, where a film that grows is crowded and rough. Energies are electronic, with no zero-point energy unless they say so. The slab is Al66Ti18, with its lowest 48 atoms held, in a cell of 1.40 nm² by 27.5 Å, with a dipole correction. Its k-mesh is 2×2 shifted for structures and 3×3 shifted for energies, which are extrapolated from a Gaussian smearing of 0.2 eV. Each energy had a search for lower electronic states. rev-vdW-DF2's also tested for a magnet, and the other methods have spin only where it found one. Wavenumbers are with the slab held still, so by the reduced mass the stretch of a bond to one of its atoms is too low, by up to about half where that atom is much the lighter. Reactants and products are each at their lowest found, and apart, from runs that aren't among those timed here. Atoms count as bonded within 1.22 times the sum of their covalent radii plus 0.1 Å, and hollows of different stacking aren't told apart.", "search": "The learned potential PET-MAD began 18 scans and 40 guesses with the bonds half made, and refined the lowest, which it also tried at 24 other places. Another learned potential climbed from 32 copies of the lowest tops. DFT tried 3 of the lowest paths, and a lower one may exist. Moves between sites and conformers are taken to be faster than the step. One calculator jumped between all these structures, which is the likely cause of any warning on its trajectory's energy.", "known_errors": ["Against 15 barriers of small molecules on Ru, Rh, Ir and NiAl, derived from measurements (three are those of functionals that match molecular beams, one of them RPBE), the mean absolute error was 0.41 eV (46% of the mean size) in rev-vdW-DF2, 0.50 (55%) in r²SCAN+rVV10, 0.35 (39%) in optB88-vdW and 0.16 (18%) in RPBE. On average rev-vdW-DF2 put the 7 from the gas 0.56 eV (77%) too low, the 5 splittings on the surface 0.29 eV (31%) too low and the 3 recombinations 0.28 eV (22%) too high. In rev-vdW-DF2, 29 differences between them of over 0.2 eV (0.87 on average) were 58% off, and 86% had the right sign. So rev-vdW-DF2 missed our pass mark (0.2 eV and 25%, with differences under 50% off and 85% right in sign). RPBE met it. Trends between faces are barely tested. No measured case had a halogen, a precursor or a large ligand, or was on Mo or a silicide.", "In all 26 whole reactions that were checked against tabulated enthalpies (of metal halides, carbonyls and RuO₄), all four methods put the way from the gaseous precursor to the film too far uphill, by a mean 1.6 to 1.9 eV a molecule (47% to 57% of the mean size). Their spread doesn't show this error, and how it's shared among the steps is unknown.", "A random 162 steps were searched again on PET-MAD alone, about three times as hard and from another seed. In rev-vdW-DF2 its top was over 0.1 eV lower (about 14% of a typical barrier) in 24, and that much higher in 11. Only 10 of the lower ones were converged saddles that lead to the products, and those were at most 0.5 eV lower.", "As a test of the program alone, VASP made r²SCAN+rVV10 single points on the same structures for 1099 steps of smaller fragments without spin. Its barriers differed from our DFT code's by a mean 0.004 eV (0.6% of their mean size), and by at most 0.03."], "outcome": "The top is a saddle that was converged on DFT's forces, with a negative curvature along its mode. DFT relaxations from its two sides gave the structures before and after it. Those could stop at 0.05 eV/Å, so either may be a shelf and no true minimum.", "top_above_the_reactants_eV": {"rev-vdW-DF2": 0.69, "r²SCAN+rVV10": 0.75, "optB88-vdW": 0.72, "RPBE": 0.52, "range": "0.23 eV, 34% of their mean size (0.06 eV without RPBE)"}, "reaction_energy_eV": {"rev-vdW-DF2": 0.76, "r²SCAN+rVV10": 0.8, "optB88-vdW": 0.8, "RPBE": 0.53, "range": "0.27 eV, 37% of their mean size (0.04 eV without RPBE)", "signs": "agree"}, "rates": {"about": "By transition-state theory, at kT/h over the highest in free energy of the top and the two sides, with no tunnelling, diffusion or count of equivalent paths. Where two fragments meet, a constant is per site, and is to be multiplied by both coverages. The adsorbate's atoms vibrate harmonically on a rigid slab, with imaginary modes and those under 50 cm⁻¹ raised to that, which understates the entropy of what is loosely bound.", "°C": [200, 300, 400], "forward": {"rev-vdW-DF2_zero_point_change_to_the_top_eV": -0.02, "rev-vdW-DF2_prefactor_over_the_top_at_300_°C_per_s": "1.4e+13", "log10_rate_constant_per_s": {"rev-vdW-DF2": [6.0, 7.3, 8.2], "r²SCAN+rVV10": [5.3, 6.7, 7.7], "optB88-vdW": [5.7, 7.0, 7.9], "RPBE": [7.8, 8.8, 9.4], "range": [2.5, 2.1, 1.7], "range_without_RPBE": [0.7, 0.6, 0.5]}}, "backward": {"rev-vdW-DF2_zero_point_change_to_the_top_eV": -0.01, "rev-vdW-DF2_prefactor_over_the_top_at_300_°C_per_s": "1.2e+12", "log10_rate_constant_per_s": {"rev-vdW-DF2": [12.9, 12.7, 12.6], "r²SCAN+rVV10": [12.6, 12.5, 12.4], "optB88-vdW": [12.9, 12.8, 12.7], "RPBE": [12.2, 12.2, 12.2], "range": [0.7, 0.6, 0.5], "range_without_RPBE": [0.3, 0.3, 0.3]}}}, "in_rev-vdW-DF2": {"apart": {"Al(CH3CH(CH3)O)I*": "Al to 4 Al and 1 Ti; O to 1 Al", "Al(CH3CH(CH3)O)*": "Al to 4 Al and 1 Ti", "I*": "I to 2 Al"}, "along_the_path": {"before": {"eV_against_the_top_on_the_structures_mesh": -0.67, "parting_Al1–I13_Å": 2.57, "bonded": "Al to 4 Al and 1 Ti; O to 1 Al"}, "top": {"eV_against_the_top_on_the_structures_mesh": 0.0, "parting_Al1–I13_Å": 3.3, "bonded": "Al to 4 Al and 1 Ti; I to 2 Al"}, "after": {"eV_against_the_top_on_the_structures_mesh": -0.01, "parting_Al1–I13_Å": 3.67, "bonded": "Al to 4 Al and 1 Ti; I to 2 Al"}}, "at_the_top": {"bonds_to_the_slab_Å": {"Al1–Ti(s)": [2.57], "Al1–Al(s)": [2.9, 2.9, 2.93, 2.93], "I13–Al(s)": [2.79, 3.05]}, "own_bonds_Å": {"C2–C6": 1.52, "C6–C8": 1.52, "Al1–O12": 1.7, "C6–O12": 1.43}, "bader_charge_e": -0.73, "bader_charges_e": {"Al1": 0.8, "C2": 0.02, "C6": 0.52, "C8": 0.03, "O12": -1.37, "I13": -0.67}, "work_function_eV": {"clean": 4.3, "with_it": 4.36}, "d_band_centre_of_the_bonded_atoms_when_clean_eV": 1.23, "largest_move_of_a_slab_atom_Å": 0.08, "wavenumbers_cm-1": "26i 19 26 38 56 62 89 100 126 160 202 229 271 342 413 451 675 856 898 913 1009 1101 1117 1150 1311 1326 1343 1361 1424 1429 1437 1452 2829 2925 2946 2989 3008 3018 3022", "structure_Å": "Al1 0.00 0.00 1.30; C2 -2.86 -0.15 3.65; H3 -3.49 -0.77 4.30; H4 -2.98 0.91 3.95; H5 -3.22 -0.25 2.61; C6 -1.40 -0.56 3.74; H7 -1.31 -1.62 3.43; C8 -0.84 -0.42 5.15; H9 0.21 -0.73 5.18; H10 -1.41 -1.04 5.86; H11 -0.90 0.63 5.48; O12 -0.62 0.26 2.86; I13 2.43 -1.83 2.57; Ti(s) 0.01 -0.01 -1.28; Al(s) 1.40 2.18 -0.01; Al(s) -1.39 -2.21 -0.03; Al(s) -1.40 2.20 -0.04; Al(s) 1.38 -2.21 0.02; Al(s) 4.10 -2.14 0.04"}}, "notes": ["In rev-vdW-DF2, r²SCAN+rVV10, optB88-vdW the top lies below the reactants or the products, so the barrier is only the rise to the higher of those."], "run_times": ["a search for a fragment's poses with the learned potential PET-MAD (97 atoms): 799 s on 16 vCPUs (Intel Xeon).", "a search for a step's saddles with the learned potential PET-MAD (97 atoms): 2,985 s on 16 vCPUs (Intel Xeon).", "rev-vdW-DF2 search for a saddle and its ends in our DFT code, with the learned potential PET-MAD choosing the steps, 2 runs (97 atoms): 342 to 820 s each on 16 vCPUs (AMD EPYC).", "rev-vdW-DF2 relaxation of a slab in our DFT code (84 atoms): 22 s on 16 vCPUs (AMD EPYC).", "rev-vdW-DF2 single point on a slab in our DFT code, with a search for lower electronic states, 3 runs (84 to 97 atoms): 15 to 220 s each on 16 vCPUs (AMD EPYC).", "r²SCAN+rVV10 single point on a slab in our DFT code, with a search for lower electronic states, 2 runs (84 to 97 atoms): 85 to 112 s each on 16 vCPUs (AMD EPYC).", "optB88-vdW single point on a slab in our DFT code, with a search for lower electronic states, 2 runs (84 to 97 atoms): 29 to 72 s each on 16 vCPUs (AMD EPYC, Intel Xeon).", "RPBE single point on a slab in our DFT code, with a search for lower electronic states, 2 runs (84 to 97 atoms): 21 to 42 s each on 16 vCPUs (AMD EPYC).", "searches for saddles and their ends with a learned potential, and not DFT (97 atoms): 10 s on one shared H100.", "rev-vdW-DF2 force constants of an adsorbate by finite differences in our DFT code, 3 runs (97 atoms): 337 to 452 s each on 16 vCPUs (AMD EPYC)."]}